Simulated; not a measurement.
{"formula": "Sc3TaRh12", "space_group": "P4/mmm", "property": "optical response and colour of a metal", "method": {"name": "r²SCAN", "program": "dft", "known_error": "In our tests on 21 metals, its reflectance near 633 nm missed the measured one by 4 percentage points in the median, but by 19 to 28 in copper, TiN and AuAl₂, and in an earlier test by 38 in VN."}, "notes": ["The spectrum is that of independent particles, without local fields or spin–orbit coupling. The free electrons' damping isn't calculated, but taken as 0.1 eV. The transitions between bands are smeared by 0.1 eV, and their lifetimes, which would smooth peaks and dips, are left out.", "A reflectance is a flat surface's at normal incidence, and the colour is that of its mirror reflection in daylight. They and ε are means over polarisations. The film is free-standing and has that mean ε, and the sunlight is AM1.5G. The sphere is far smaller than the wavelength, and a value for a range is a mean over photon energy. The dip is the lowest clear local minimum from 390 to 750 nm, and its place is only rough.", "The lowest plasmon is taken as the first energy at which ε₁ rises through zero with an ε₂ under 2, or under 5 if that zero is sharp. The strongest peak of energy loss can lie far higher. Over 8 eV ε₁ often grazes zero, so the plasmon can be many eV wide, and another zero could have counted. Its energy hasn't been tested against measurement."], "values": {"unscreened_plasma_energy_of_free_electrons_eV": 5.14, "least_unscreened_plasma_energy_over_polarisations_eV": 4.88, "polarisation_of_plasmon_and_onset": "none, as they are those of the mean ε", "lowest_plasmon_eV": 9.76, "interband_onset_eV": null, "reflectance_percent": {"450 nm": 52, "550 nm": 63, "633 nm": 69, "650 nm": 71}, "permittivity_at_633_nm": {"ε1": -14, "ε2": 24}, "dip_in_reflectance": {"wavelength_nm": 430, "reflectance_percent": 51}, "interband_ε2": {"0.5 eV": 51, "0.75 eV": 45, "1 eV": 70, "1.25 eV": 67, "1.5 eV": 47, "2 eV": 22, "3 eV": 19, "5 eV": 9.0}, "plasmonic_quality_−ε1/ε2_at_633_nm": 0.6, "colour_CIELAB": {"L*": 83, "a*": 1, "b*": 10, "C*": 10}, "sunlight_absorbed_by_an_opaque_piece_percent": 32, "daylight_through_a_10_nm_film_percent": 20, "width_of_hyperbolic_range_eV": 0.0, "absorption_of_a_small_sphere_in_water_um2_per_um3": {"400 to 700 nm": 13, "700 to 1350 nm": 2.5}, "mean_interband_ε2_from_800_to_2500_nm": 57}, "structure": {"cell": {"a": 3.887, "c": 15.576}, "sites": [["Sc", "1a", 0, 0, 0], ["Sc", "2g", 0, 0, 0.2513], ["Ta", "1b", 0, 0, 0.5], ["Rh", "1c", 0.5, 0.5, 0], ["Rh", "1d", 0.5, 0.5, 0.5], ["Rh", "2h", 0.5, 0.5, 0.2507], ["Rh", "4i", 0, 0.5, 0.1254], ["Rh", "4i", 0, 0.5, 0.3792]], "relaxed_in": "r²SCAN", "starting_structure": "a guess, made by putting other elements into another crystal's structure, and relaxing or resizing it with learned potentials"}, "ground_state": {"method": "r²SCAN", "program": "dft", "energy_above_hull_meV_per_atom": 9, "magnetic_order": "none"}, "notes_on_the_results": {"notes": ["The free electrons' plasma energy is 5.14 eV (5.3 across c and 4.9 along c). The mean ε₁ first rises through zero at 0.75 eV, but with an ε₂ of 51 that is too damped to count as a plasmon. The lowest zero that is sharp, or has little loss, is the plasmon at 9.76 eV.", "Up to 8 eV, the mean ε₂ of the transitions between bands has local peaks of 77 at 1.1 eV and 21 at 3.7 eV. It is already over 1 at 0.3 eV, the lowest energy that is looked at, so no onset is given. A clear window, in which it stays under 1 just above the plasmon, is looked for only where the plasmon lies under 5 eV.", "At 633 nm, depending on the polarisation, it reflects 69% across c and 71% along c, a contrast of 2 points.", "The absorption of a small sphere of it in water has no strong, clear peak between 0.5 and 5 eV, but rises to 48 μm² per μm³ by 5 eV. The sphere's plasmon needs ε₁ near −3.5 and a small ε₂.", "From 3.31 eV to 3.47 eV, ε₁ is negative for one polarisation and positive for another. But to count as hyperbolic it has to be larger in size than ε₂ in both, and no such range is 0.05 eV wide. Within that stretch it comes nearest at 3.40 eV, where ε is −0.77 + 19i across c and 0.53 + 20i along c."]}, "run_times": {"this_property": ["r²SCAN single point with independent-particle optics (16 atoms, 256 k-points, 128-point k-mesh for the optics, 282 bands, k·p interpolation between the k-points): 3.3 min on 4 vCPUs (AMD EPYC)."]}}